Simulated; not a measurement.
{"material": "CoSi₂ on N-terminated diamond(110)", "family": "contacts to diamond", "design": {"semiconductor": "diamond", "face": "(110)", "contact": "CoSi2", "termination": "N"}, "name": "CoSi₂ on N-terminated diamond(110)", "semiconductor": "diamond", "semiconductor_face": "(110)", "contact": "CoSi2", "contact_structure": "fluorite type", "contact_space_group": "Fm-3m", "spin": "none, so any magnetic order is left out", "terminating_element": "N", "segregated_element": null, "method": "Periodic cells of alternating semiconductor and contact, each with two interfaces and its own orientation of the contact, which takes the strain. The learned potential PET-MAD chose each cell's endings and arrangement. Our DFT code then relaxed all but the semiconductor's middle in r²SCAN (PAW, 480 eV). A barrier joins r²SCAN's Fermi level to the bulk's HSE06 band edges through the electrostatic potential in that middle, with spin–orbit coupling in the valence edge. It and the interface energy are means of the cell's two interfaces. The interface energy is against the bulk semiconductor and the strained contact, whose strain energy is the learned potential's, at the chemical potentials given, which are in the middle of any range that is left free, and against the pure element for any added atoms. That with no reservoir has each cell at the potentials that favour it least, of those that the two crystals allow. A relaxation has settled once its forces are under 0.12 eV/Å and the next step promises under 0.03 eV, or once they are under 0.35 eV/Å and two steps have gained under 0.03 eV.", "check_against_measurements": {"summary": "This method failed its comparison with measurements on such contacts. Against published hole barriers of 38 contacts on bare or terminated diamond, it was 0.62 eV off (root mean square), and 0.31 eV too high on average. The difference between two contacts or terminations was 0.66 eV off, which ties with the 0.67 eV of predicting none. Compounds and interface energies are unchecked. That comparison came before terminated faces were made to keep their order, and a rerun of most of those cases was no better. The calculated gap is 5.30 eV, against a measured 5.47 (as quoted by Baumann and Nemanich, Journal of Applied Physics 83, 2072, 1998). So these values are this method's, and aren't known to be a real contact's.", "properties": {}}, "notes": ["with one cell, the barrier is that of the arrangement found, and another search could give a different one", "every interface is clean and at 0 K; the search lets the outer 3 to 4 Å of each crystal mix, which for a reactive metal can take up most or all of the contact, as that may be only 11 Å thick", "the search is short and can miss the lowest arrangement, and the barriers have no image lowering or band bending", "the k-mesh is shifted to leave out the zone's centre, so states at a band's very edge aren't sampled; a negative barrier means that the Fermi level lies in the band, and its size is rough", "VASP supplied the band edges' small steps from the k-mesh to the true extrema, and the spin–orbit shift", "each face has one terminating atom for each of its outer atoms, and the search favoured arrangements that keep that layer on it under the contact"], "electron_barrier_eV": 2.68, "hole_barrier_eV": 2.62, "hse06_band_gap_eV": 5.3, "interface_energy_J_per_m2": 6.43, "interface_energy_with_no_reservoir_J_per_m2": 6.8, "values_are": "means over the cells", "cells_without_a_result": 0, "barrier_standard_error_eV": 0.17, "barrier_standard_error_is": "from the 0.17 eV by which such a contact's cells usually scatter", "chemical_potentials_against_the_elements_eV": {"C": 0.0, "Co": -0.62, "Si": -0.31}, "cells": [{"contact_face": "(100)", "contact_strains_percent": [0.5, -5.3], "area_angstrom2": 53.8, "formula": "C168Co20N24Si32", "electron_barrier_eV": 2.68, "hole_barrier_eV": 2.62, "interface_energy_J_per_m2": 6.43, "k_mesh": [4, 4, 1], "largest_force_eV_per_angstrom": 0.174, "relaxation_settled": true, "thickest_mixed_layer_angstrom": 0.0, "contact_atoms": 52, "contact_atoms_over_3.6_angstrom_from_the_semiconductors": 44, "structure_from_the_learned_potential": {"lattice_angstrom": [[0.0, 7.121, 0.0], [-7.553, 0.0, 0.0], [0.0, 1.778, 32.685]], "species": ["Co", "Co", "Co", "Co", "Si", "Si", "Si", "Si", "Si", "Si", "Si", "Si", "Co", "Co", "Co", "Co", "N", "N", "N", "N", "N", "N", "N", "N", "N", "N", "N", "N", "C", "C", "C", "C", "C", "C", "C", "C", "C", "C", "C", "C", "C", "C", "C", "C", "C", "C", "C", "C", "C", "C", "C", "C", "C", "C", "C", "C", "C", "C", "C", "C", "C", "C", "C", "C", "C", "C", "C", "C", "C", "C", "C", "C", "C", "C", "C", "C", "C", "C", "C", "C", "C", "C", "C", "C", "C", "C", "C", "C", "C", "C", "C", "C", "C", "C", "C", "C", "C", "C", "C", "C", "C", "C", "C", "C", "C", "C", "C", "C", "C", "C", "C", "C", "C", "C", "C", "C", "C", "C", "C", "C", "C", "C", "C", "C", "C", "C", "C", "C", "C", "C", "C", "C", "C", "C", "C", "C", "C", "C", "C", "C", "C", "C", "C", "C", "C", "C", "C", "C", "C", "C", "C", "C", "C", "C", "C", "C", "C", "C", "C", "C", "C", "C", "C", "C", "C", "C", "C", "C", "C", "C", "C", "C", "C", "C", "C", "C", "C", "C", "C", "C", "C", "C", "C", "C", "C", "C", "C", "C", "C", "C", "C", "C", "C", "C", "C", "C", "N", "N", "N", "N", "N", "N", "N", "N", "N", "N", "N", "N", "Co", "Co", "Co", "Co", "Si", "Si", "Si", "Si", "Si", "Si", "Si", "Si", "Co", "Co", "Co", "Co", "Si", "Si", "Si", "Si", "Si", "Si", "Si", "Si", "Co", "Co", "Co", "Co", "Si", "Si", "Si", "Si", "Si", "Si", "Si", "Si"], "cartesian_positions_angstrom": [[-2.538, 5.79, -13.582], [-6.315, 2.214, -13.582], [-6.286, 5.776, -13.581], [-2.509, 2.227, -13.583], [-4.41, 2.222, -12.313], [-0.633, 5.782, -12.309], [-4.41, 5.78, -12.233], [-0.633, 2.219, -12.232], [-2.566, 0.449, -12.148], [-6.344, 0.434, -12.147], [-2.477, 4.01, -12.15], [-6.256, 3.993, -12.148], [-4.518, 0.54, -10.77], [-4.305, 3.901, -10.769], [-0.746, 0.342, -10.765], [-0.529, 4.1, -10.764], [-5.728, 1.666, -9.466], [-3.103, 2.785, -9.464], [-6.878, 5.224, -9.456], [-1.952, 6.348, -9.46], [-5.401, 2.915, -9.431], [-1.623, 5.097, -9.429], [-7.207, 6.472, -9.43], [-3.429, 1.534, -9.434], [-4.193, 5.186, -9.404], [-0.87, 1.631, -9.405], [-4.635, 6.379, -9.406], [-0.414, 2.82, -9.394], [-6.527, 4.487, -8.17], [-2.753, 3.531, -8.181], [-2.294, 7.085, -8.174], [-6.07, 0.927, -8.177], [-1.467, 4.413, -8.16], [-7.353, 0.039, -8.166], [-5.252, 3.596, -8.162], [-3.571, 0.854, -8.162], [-1.075, 0.911, -8.14], [-3.979, 4.469, -8.14], [-4.846, 7.1, -8.142], [-0.193, 3.543, -8.134], [-6.334, 5.355, -6.918], [-7.528, 6.24, -6.924], [-2.487, 6.213, -6.922], [-2.556, 2.657, -6.93], [-3.75, 1.766, -6.918], [-1.292, 5.332, -6.919], [-5.063, 2.681, -6.922], [-6.26, 1.795, -6.921], [-5.019, 6.226, -6.911], [-3.805, 5.344, -6.912], [-1.239, 1.788, -6.911], [-0.026, 2.666, -6.906], [-6.294, 0.886, -5.664], [-6.295, 4.447, -5.662], [-2.52, 7.121, -5.666], [-2.518, 3.56, -5.667], [-1.258, 4.446, -5.66], [-5.032, 3.566, -5.661], [-7.558, 0.007, -5.664], [-3.78, 0.881, -5.658], [-5.038, 7.122, -5.658], [-3.772, 4.447, -5.658], [-7.552, 3.564, -5.654], [-1.265, 0.888, -5.66], [-1.259, 5.338, -4.401], [-2.521, 2.671, -4.406], [-6.294, 1.781, -4.407], [-3.777, 5.342, -4.405], [-5.033, 2.669, -4.403], [-6.299, 5.342, -4.406], [-3.776, 1.776, -4.405], [-2.516, 6.229, -4.406], [-7.557, 6.234, -4.407], [-1.262, 1.78, -4.402], [-0.0, 2.669, -4.401], [-5.04, 6.231, -4.402], [0.0, 0.0, -3.147], [-1.259, 4.451, -3.147], [0.0, 3.561, -3.147], [-1.259, 0.89, -3.147], [-5.036, 0.0, -3.147], [-6.294, 4.451, -3.147], [-5.036, 3.561, -3.147], [-6.294, 0.89, -3.147], [-2.518, 0.0, -3.147], [-3.777, 4.451, -3.147], [-2.518, 3.561, -3.147], [-3.777, 0.89, -3.147], [-6.294, 1.78, -1.888], [0.0, 6.231, -1.888], [-6.294, 5.341, -1.888], [0.0, 2.67, -1.888], [-3.777, 1.78, -1.888], [-5.036, 6.231, -1.888], [-3.777, 5.341, -1.888], [-5.036, 2.67, -1.888], [-1.259, 1.78, -1.888], [-2.518, 6.231, -1.888], [-1.259, 5.341, -1.888], [-2.518, 2.67, -1.888], [-5.036, 3.561, -0.629], [-6.294, 0.89, -0.629], [-5.036, 0.0, -0.629], [-6.294, 4.451, -0.629], [-2.518, 3.561, -0.629], [-3.777, 0.89, -0.629], [-2.518, 0.0, -0.629], [-3.777, 4.451, -0.629], [0.0, 3.561, -0.629], [-1.259, 0.89, -0.629], [0.0, 0.0, -0.629], [-1.259, 4.451, -0.629], [-3.777, 5.341, 0.629], [-5.036, 2.67, 0.629], [-3.777, 1.78, 0.629], [-5.036, 6.231, 0.629], [-1.259, 5.341, 0.629], [-2.518, 2.67, 0.629], [-1.259, 1.78, 0.629], [-2.518, 6.231, 0.629], [-6.294, 5.341, 0.629], [-7.553, 2.67, 0.629], [-6.294, 1.78, 0.629], [-7.553, 6.231, 0.629], [-2.518, 0.0, 1.888], [-3.777, 4.451, 1.888], [-2.518, 3.561, 1.888], [-3.777, 0.89, 1.888], [0.0, 0.0, 1.888], [-1.259, 4.451, 1.888], [0.0, 3.561, 1.888], [-1.259, 0.89, 1.888], [-5.036, 0.0, 1.888], [-6.294, 4.451, 1.888], [-5.036, 3.561, 1.888], [-6.294, 0.89, 1.888], [-1.259, 1.78, 3.147], [-2.518, 6.231, 3.147], [-1.259, 5.341, 3.147], [-2.518, 2.67, 3.147], [-6.294, 1.78, 3.147], [-7.553, 6.231, 3.147], [-6.294, 5.341, 3.147], [-7.553, 2.67, 3.147], [-3.777, 1.78, 3.147], [-5.036, 6.231, 3.147], [-3.777, 5.341, 3.147], [-5.036, 2.67, 3.147], [-7.551, 0.002, 4.399], [-1.257, 0.891, 4.403], [-1.258, 4.45, 4.405], [-7.551, 3.56, 4.406], [-3.775, 4.45, 4.4], [-5.035, 0.002, 4.404], [-6.294, 0.889, 4.402], [-3.777, 0.894, 4.405], [-2.517, 3.561, 4.404], [-5.037, 3.562, 4.402], [-2.519, 0.005, 4.402], [-6.296, 4.453, 4.408], [0.003, 6.228, 5.65], [-1.261, 1.786, 5.655], [-3.771, 5.347, 5.652], [-5.029, 6.23, 5.664], [-7.556, 2.665, 5.662], [-5.038, 2.671, 5.657], [-1.254, 5.348, 5.658], [-2.514, 6.233, 5.662], [-2.516, 2.67, 5.662], [-6.292, 1.784, 5.659], [-3.78, 1.788, 5.664], [-6.292, 5.347, 5.665], [-1.237, 0.89, 6.908], [-0.025, 0.002, 6.908], [-3.797, 4.45, 6.906], [-5.012, 3.566, 6.912], [-5.062, 7.113, 6.927], [-1.287, 4.465, 6.917], [-3.742, 0.9, 6.921], [-6.258, 0.878, 6.921], [-2.548, 0.014, 6.924], [-7.522, 3.551, 6.921], [-2.478, 3.572, 6.923], [-6.331, 4.44, 6.923], [-0.191, 6.251, 8.143], [-1.064, 1.76, 8.142], [-4.84, 2.691, 8.143], [-3.965, 5.321, 8.143], [-1.467, 5.377, 8.162], [-3.566, 1.815, 8.165], [-7.346, 2.634, 8.166], [-5.24, 6.198, 8.169], [-6.064, 1.746, 8.179], [-6.519, 5.305, 8.181], [-2.742, 6.271, 8.178], [-2.288, 2.706, 8.18], [-0.404, 6.974, 9.408], [-0.857, 1.043, 9.409], [-4.638, 3.414, 9.408], [-4.186, 4.603, 9.408], [-3.423, 1.138, 9.434], [-1.62, 4.694, 9.429], [-7.194, 3.318, 9.431], [-5.395, 6.884, 9.437], [-5.725, 1.013, 9.468], [-3.1, 7.011, 9.462], [-6.879, 4.571, 9.464], [-1.945, 3.446, 9.464], [-4.307, 5.886, 10.773], [-4.519, 2.13, 10.774], [-0.531, 5.689, 10.768], [-0.736, 2.327, 10.775], [-6.255, 5.796, 12.151], [-2.476, 5.78, 12.152], [-2.565, 2.22, 12.156], [-6.34, 2.235, 12.16], [-4.408, 4.008, 12.238], [-0.631, 0.446, 12.236], [-0.632, 4.009, 12.319], [-4.409, 0.446, 12.319], [-6.283, 4.015, 13.586], [-2.506, 0.436, 13.584], [-2.538, 4.001, 13.586], [-6.314, 0.449, 13.586], [-4.408, 0.442, 14.899], [-0.631, 0.442, 14.898], [-4.408, 4.004, 14.899], [-0.632, 4.004, 14.901], [-2.519, 2.22, 15.029], [-6.296, 2.228, 15.029], [-2.523, 5.782, 15.034], [-6.3, 5.789, 15.035], [-0.636, 5.783, 16.347], [-4.413, 5.784, 16.346], [-0.633, 2.222, 16.343], [-4.409, 2.221, 16.343], [-2.523, 5.785, 17.662], [-6.3, 5.777, 17.662], [-2.519, 2.224, 17.658], [-6.295, 2.216, 17.658], [-0.633, 0.442, 17.792], [-4.409, 0.442, 17.796], [-0.633, 4.001, 17.795], [-4.41, 4.001, 17.79]]}, "structure_relaxed_in_r2scan": {"lattice_angstrom": [[0.0, 7.121, 0.0], [-7.553, 0.0, 0.0], [-0.0, 1.781, 32.731]], "species": ["Co", "Co", "Co", "Co", "Si", "Si", "Si", "Si", "Si", "Si", "Si", "Si", "Co", "Co", "Co", "Co", "N", "N", "N", "N", "N", "N", "N", "N", "N", "N", "N", "N", "C", "C", "C", "C", "C", "C", "C", "C", "C", "C", "C", "C", "C", "C", "C", "C", "C", "C", "C", "C", "C", "C", "C", "C", "C", "C", "C", "C", "C", "C", "C", "C", "C", "C", "C", "C", "C", "C", "C", "C", "C", "C", "C", "C", "C", "C", "C", "C", "C", "C", "C", "C", "C", "C", "C", "C", "C", "C", "C", "C", "C", "C", "C", "C", "C", "C", "C", "C", "C", "C", "C", "C", "C", "C", "C", "C", "C", "C", "C", "C", "C", "C", "C", "C", "C", "C", "C", "C", "C", "C", "C", "C", "C", "C", "C", "C", "C", "C", "C", "C", "C", "C", "C", "C", "C", "C", "C", "C", "C", "C", "C", "C", "C", "C", "C", "C", "C", "C", "C", "C", "C", "C", "C", "C", "C", "C", "C", "C", "C", "C", "C", "C", "C", "C", "C", "C", "C", "C", "C", "C", "C", "C", "C", "C", "C", "C", "C", "C", "C", "C", "C", "C", "C", "C", "C", "C", "C", "C", "C", "C", "C", "C", "C", "C", "C", "C", "C", "C", "N", "N", "N", "N", "N", "N", "N", "N", "N", "N", "N", "N", "Co", "Co", "Co", "Co", "Si", "Si", "Si", "Si", "Si", "Si", "Si", "Si", "Co", "Co", "Co", "Co", "Si", "Si", "Si", "Si", "Si", "Si", "Si", "Si", "Co", "Co", "Co", "Co", "Si", "Si", "Si", "Si", "Si", "Si", "Si", "Si"], "cartesian_positions_angstrom": [[-2.536, 5.799, -13.603], [-6.312, 2.211, -13.603], [-6.276, 5.776, -13.603], [-2.499, 2.234, -13.604], [-4.406, 2.224, -12.34], [-0.63, 5.786, -12.339], [-4.406, 5.786, -12.252], [-0.629, 2.225, -12.252], [-2.559, 0.452, -12.174], [-6.335, 0.437, -12.174], [-2.476, 4.013, -12.179], [-6.253, 3.997, -12.178], [-4.48, 0.535, -10.808], [-4.33, 3.914, -10.809], [-0.704, 0.354, -10.808], [-0.554, 4.095, -10.808], [-5.717, 1.653, -9.464], [-3.088, 2.796, -9.468], [-6.863, 5.217, -9.469], [-1.946, 6.358, -9.468], [-5.406, 2.919, -9.438], [-1.633, 5.092, -9.439], [-7.178, 6.482, -9.441], [-3.404, 1.531, -9.442], [-4.195, 5.178, -9.41], [-0.842, 1.621, -9.412], [-4.616, 6.389, -9.412], [-0.421, 2.832, -9.407], [-6.527, 4.487, -8.183], [-2.748, 3.528, -8.184], [-2.282, 7.087, -8.183], [-6.058, 0.924, -8.18], [-1.464, 4.422, -8.17], [-7.345, 0.033, -8.172], [-5.242, 3.594, -8.171], [-3.567, 0.861, -8.172], [-1.062, 0.908, -8.141], [-3.971, 4.466, -8.139], [-4.837, 7.105, -8.143], [-0.195, 3.547, -8.138], [-6.329, 5.35, -6.923], [-7.522, 6.241, -6.928], [-2.481, 6.223, -6.925], [-2.552, 2.661, -6.928], [-3.745, 1.77, -6.925], [-1.288, 5.333, -6.924], [-5.063, 2.681, -6.926], [-6.256, 1.791, -6.924], [-5.011, 6.226, -6.913], [-3.798, 5.346, -6.91], [-1.235, 1.787, -6.912], [-0.021, 2.664, -6.912], [-6.292, 0.889, -5.666], [-6.297, 4.448, -5.664], [-2.512, 7.122, -5.665], [-2.518, 3.56, -5.67], [-1.256, 4.448, -5.665], [-5.033, 3.564, -5.665], [-7.554, 0.002, -5.667], [-3.777, 0.885, -5.666], [-5.037, 7.12, -5.66], [-3.773, 4.45, -5.659], [-7.553, 3.558, -5.659], [-1.258, 0.891, -5.662], [-1.258, 5.341, -4.406], [-2.517, 2.671, -4.409], [-6.293, 1.78, -4.408], [-3.775, 5.342, -4.404], [-5.035, 2.67, -4.406], [-6.296, 5.342, -4.407], [-3.775, 1.78, -4.408], [-2.517, 6.231, -4.407], [-7.554, 6.233, -4.407], [-1.26, 1.78, -4.405], [0.002, 2.668, -4.403], [-5.037, 6.23, -4.404], [0.0, 0.0, -3.147], [-1.259, 4.451, -3.147], [0.0, 3.561, -3.147], [-1.259, 0.89, -3.147], [-5.036, 0.0, -3.147], [-6.294, 4.451, -3.147], [-5.036, 3.561, -3.147], [-6.294, 0.89, -3.147], [-2.518, 0.0, -3.147], [-3.777, 4.451, -3.147], [-2.518, 3.561, -3.147], [-3.777, 0.89, -3.147], [-6.294, 1.78, -1.888], [0.0, 6.231, -1.888], [-6.294, 5.341, -1.888], [0.0, 2.67, -1.888], [-3.777, 1.78, -1.888], [-5.036, 6.231, -1.888], [-3.777, 5.341, -1.888], [-5.036, 2.67, -1.888], [-1.259, 1.78, -1.888], [-2.518, 6.231, -1.888], [-1.259, 5.341, -1.888], [-2.518, 2.67, -1.888], [-5.036, 3.561, -0.629], [-6.294, 0.89, -0.629], [-5.036, 0.0, -0.629], [-6.294, 4.451, -0.629], [-2.518, 3.561, -0.629], [-3.777, 0.89, -0.629], [-2.518, 0.0, -0.629], [-3.777, 4.451, -0.629], [0.0, 3.561, -0.629], [-1.259, 0.89, -0.629], [0.0, 0.0, -0.629], [-1.259, 4.451, -0.629], [-3.777, 5.341, 0.629], [-5.036, 2.67, 0.629], [-3.777, 1.78, 0.629], [-5.036, 6.231, 0.629], [-1.259, 5.341, 0.629], [-2.518, 2.67, 0.629], [-1.259, 1.78, 0.629], [-2.518, 6.231, 0.629], [-6.294, 5.341, 0.629], [-7.553, 2.67, 0.629], [-6.294, 1.78, 0.629], [-7.553, 6.231, 0.629], [-2.518, 0.0, 1.888], [-3.777, 4.451, 1.888], [-2.518, 3.561, 1.888], [-3.777, 0.89, 1.888], [0.0, 0.0, 1.888], [-1.259, 4.451, 1.888], [0.0, 3.561, 1.888], [-1.259, 0.89, 1.888], [-5.036, 0.0, 1.888], [-6.294, 4.451, 1.888], [-5.036, 3.561, 1.888], [-6.294, 0.89, 1.888], [-1.259, 1.78, 3.147], [-2.518, 6.231, 3.147], [-1.259, 5.341, 3.147], [-2.518, 2.67, 3.147], [-6.294, 1.78, 3.147], [-7.553, 6.231, 3.147], [-6.294, 5.341, 3.147], [-7.553, 2.67, 3.147], [-3.777, 1.78, 3.147], [-5.036, 6.231, 3.147], [-3.777, 5.341, 3.147], [-5.036, 2.67, 3.147], [-7.553, -0.001, 4.406], [-1.26, 0.89, 4.404], [-1.259, 4.449, 4.405], [-7.552, 3.559, 4.408], [-3.778, 4.448, 4.403], [-5.034, -0.003, 4.408], [-6.292, 0.887, 4.407], [-3.777, 0.89, 4.406], [-2.518, 3.56, 4.408], [-5.037, 3.558, 4.406], [-2.519, 0.0, 4.408], [-6.294, 4.45, 4.408], [0.003, 6.228, 5.662], [-1.262, 1.779, 5.662], [-3.775, 5.336, 5.66], [-5.032, 6.225, 5.665], [-7.554, 2.664, 5.666], [-5.036, 2.67, 5.663], [-1.258, 5.341, 5.665], [-2.522, 6.228, 5.665], [-2.517, 2.67, 5.668], [-6.29, 1.778, 5.666], [-3.779, 1.782, 5.665], [-6.294, 5.339, 5.668], [-1.235, 0.883, 6.914], [-0.021, 0.006, 6.911], [-3.798, 4.444, 6.913], [-5.013, 3.568, 6.912], [-5.066, 7.11, 6.924], [-1.286, 4.46, 6.928], [-3.748, 0.901, 6.927], [-6.258, 0.883, 6.928], [-2.555, 0.009, 6.924], [-7.522, 3.549, 6.927], [-2.48, 3.571, 6.926], [-6.33, 4.442, 6.928], [-0.195, 6.247, 8.139], [-1.064, 1.763, 8.143], [-4.84, 2.688, 8.142], [-3.972, 5.324, 8.141], [-1.465, 5.373, 8.173], [-3.57, 1.813, 8.172], [-7.348, 2.638, 8.174], [-5.241, 6.201, 8.172], [-6.06, 1.747, 8.187], [-6.527, 5.307, 8.186], [-2.751, 6.267, 8.183], [-2.284, 2.706, 8.184], [-0.42, 6.96, 9.41], [-0.84, 1.05, 9.414], [-4.618, 3.4, 9.414], [-4.198, 4.612, 9.412], [-3.408, 1.14, 9.441], [-1.631, 4.699, 9.441], [-7.181, 3.31, 9.443], [-5.406, 6.874, 9.44], [-5.72, 1.018, 9.472], [-3.092, 6.996, 9.468], [-6.868, 4.575, 9.469], [-1.944, 3.434, 9.469], [-4.331, 5.877, 10.81], [-4.48, 2.136, 10.813], [-0.554, 5.695, 10.808], [-0.704, 2.315, 10.813], [-6.253, 5.794, 12.176], [-2.476, 5.778, 12.176], [-2.559, 2.218, 12.181], [-6.335, 2.233, 12.181], [-4.406, 4.007, 12.254], [-0.629, 0.444, 12.254], [-0.629, 4.007, 12.341], [-4.406, 0.445, 12.341], [-6.276, 4.019, 13.605], [-2.5, 0.432, 13.605], [-2.536, 3.996, 13.605], [-6.312, 0.454, 13.605], [-4.406, 0.444, 14.941], [-0.629, 0.444, 14.943], [-4.406, 4.006, 14.944], [-0.629, 4.007, 14.941], [-2.52, 2.219, 15.034], [-6.296, 2.231, 15.033], [-2.516, 5.78, 15.039], [-6.292, 5.792, 15.039], [-0.629, 5.786, 16.369], [-4.405, 5.786, 16.369], [-0.63, 2.225, 16.364], [-4.407, 2.225, 16.364], [-2.516, 5.792, 17.7], [-6.292, 5.78, 17.699], [-2.52, 2.231, 17.693], [-6.296, 2.219, 17.694], [-0.629, 0.446, 17.792], [-4.406, 0.446, 17.79], [-0.629, 4.005, 17.79], [-4.406, 4.005, 17.791]]}}], "notes_on_the_results": {"notes": ["the search could add or remove atoms at the chemical potentials given, as if from a reservoir, and the interface energy includes what that gained; had the two crystals been their only source, with pure elements left over, the same cells would give 6.80 J/m², or less if those elements reacted in turn"]}, "run_times": ["structure search with the learned potential PET-MAD, 5 runs (165 to 251 atoms): 1,549 to 2,188 s each on 16 vCPUs (AMD EPYC, Intel Xeon).", "r²SCAN relaxation in our DFT code (244 atoms): 229 s on 16 vCPUs (AMD EPYC).", "r²SCAN single point in our DFT code (244 atoms): 590 s on 16 vCPUs (AMD EPYC)."]}